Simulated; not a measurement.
{"formula": "Ba2BiNbO6", "space_group": "R-3", "property": "orbital make-up of the electronic states", "method": {"name": "r²SCAN, with Löwdin's projections of the states", "program": "our DFT code", "known_error": "In our tests on 61 crystals, our DFT code and VASP agreed within 0.05 eV on a centre and 1 point on a share nine times in ten, but another choice of orbitals often changes a share by 10 to 60% of itself, and typically moves a centre by 0.1 eV, or by 0.3 for an early metal's d and 0.7 for a metal's p."}, "notes": ["Our DFT code projects the states on free atoms' orbitals, made orthogonal by Löwdin's method, and our own script averages over energy, so counts and shares are approximate.", "A shell's centre is the mean energy of the middle 80% of its filled states, over all its element's atoms, and its marks are the means around their 10% and 90% points. Its count includes its share of the bonds, so a formally empty shell has one too.", "What a shell has below the lowest energy that is counted, as in the 2s bands of N, O and F, is left out, so its count can be short.", "Energies are from the valence-band top, and states are counted down to −12 eV, or −17 for Ba 5p and Bi 6s. A shell may have gaps between its marks, so its centre is a mean and needn't be a level. Weight in a distant band can pull a mark far out, and the centre too.", "The shares of the highest filled and the lowest empty state are means over any states that are degenerate with them. Those within 0.3 eV can differ, since a flatter band nearby can outweigh that state.", "The rest of the states lies in shells that aren't named, such as most elements' outer s, or in no orbital, as between the atoms. Most metals' empty p shells aren't projected on, so their neighbours' counts and shares take in part of that weight.", "The empty d shell of Ba is projected on for the shares, and not for the counts.", "The d shell of Ba is wide enough to take in part of the neighbours' states, so its weight in the filled states can be too high.", "These states are calculated without spin–orbit coupling, which would split Ba 5p and Bi 6p.", "The remaining notes are on the crystal's structure and ground state.", "With spin–orbit coupling a gap in r²SCAN is usually too narrow, so it needn't be nearer the real one than the gap without."], "values": {"filled_shells": {"Ba 5p": {"electrons_per_atom": 5.9, "centre_eV": -11.98, "lower_mark_eV": -12.2, "upper_mark_eV": -11.3}, "Bi 6s": {"electrons_per_atom": 1.7, "centre_eV": -8.5, "lower_mark_eV": -10.3, "upper_mark_eV": -0.6}, "Bi 6p": {"electrons_per_atom": 1.3, "centre_eV": -4.76, "lower_mark_eV": -5.6, "upper_mark_eV": -2.7}, "Nb 4d": {"electrons_per_atom": 2.6, "centre_eV": -4.42, "lower_mark_eV": -5.5, "upper_mark_eV": -3.3}, "O 2p": {"electrons_per_atom": 5.1, "centre_eV": -2.95, "lower_mark_eV": -5.0, "upper_mark_eV": -1.6}}, "shares_within_0.3_eV_of_the_valence_band_top_percent": {"O 2p": 73, "Bi 6s": 20, "Nb 4d": 1, "Bi 6p": 1, "the rest": 4}, "shares_within_0.3_eV_of_the_conduction_band_bottom_percent": {"Nb 4d": 53, "Bi 6p": 17, "O 2p": 14, "Ba 5d": 8, "the rest": 8}, "shares_of_the_highest_filled_state_percent": {"O 2p": 76, "Bi 6s": 21, "the rest": 3}, "shares_of_the_lowest_empty_state_percent": {"Nb 4d": 51, "Bi 6p": 21, "O 2p": 10, "Ba 5d": 9, "the rest": 9}}, "structure": {"cell": {"a": 6.095, "c": 14.709}, "sites": [["Ba", "6c", 0, 0, 0.2512], ["Bi", "3a", 0, 0, 0], ["Nb", "3b", 0, 0, 0.5], ["O", "18f", 0.0297, 0.4612, 0.2446]], "relaxed_in": "r²SCAN", "starting_structure": "a calculated one from the Materials Project"}, "ground_state": {"method": "r²SCAN", "program": "our DFT code", "energy_above_hull_meV_per_atom": 22, "magnetic_order": "none"}, "notes_on_the_results": {"notes": ["The highest energy at which Ba 5p holds most of the states is −11.76 eV, and the next band begins 1.40 eV above that.", "The remaining notes are on the crystal's structure and ground state.", "Without spin–orbit coupling, a wide gap in r²SCAN of an oxide of Bi is typically within about 10% of the measured edge of absorption."]}, "run_times": {"this_property": ["Our DFT code, r²SCAN single point with density of states, 2 runs (10 atoms, 5×5×5 k-mesh, 11×11×11 k-mesh for the density of states): 14 to 15 s each on 16 vCPUs (AMD EPYC).", "Of these, the runs added for the analysis of the shells (methods run: r²SCAN) used 3.7 vCPU-minutes.", "Of these, the runs added for the analysis of the band edges (methods run: r²SCAN) used 4.0 vCPU-minutes.", "A calculation may also rest on runs that weren't added for it."]}}